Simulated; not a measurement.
{"formula": "CaSO4·2H2O", "space_group": "C2/c", "property": "large polarons", "method": {"name": "r²SCAN+rVV10, by Fröhlich's model and Feynman's solution of it, from the band masses, the Born charges and the vibrations at Γ, with the response to a field in r²SCAN", "program": "dft", "known_error": "In our tests on six simple semiconductors and halides, the electrons' coupling lay within 20% of the value that follows from measurements in five (listed by Devreese, arXiv:cond-mat/0004497) and was half of it in CuCl (whose measured phonon we took from memory), and holes, edges of d or f bands and compounds of Pb, Bi or Po weren't tested."}, "notes": ["Masses are in electron masses, at the polar phonons' energy from each band edge, and α is the Fröhlich coupling. The model leaves out short-range forces, which can trap a carrier whatever its α.", "Here k is in the reciprocal vectors of the cell that is given.", "The remaining notes are on the crystal's structure and ground state.", "The gap in r²SCAN+rVV10 is typically 20 to 30% too narrow, by our tests."], "caution": "The crystal's structure or ground state is in some doubt; see the notes after the results.", "structure": {"cell": {"a": 6.224, "b": 15.019, "c": 5.647, "beta": 115.06}, "sites": [["Ca", "4e", 0, 0.1681, 0.25], ["H", "8f", 0.2366, 0.4133, 0.244], ["H", "8f", 0.2492, 0.0024, 0.5886], ["S", "4e", 0, 0.6731, 0.25], ["O", "8f", 0.0866, 0.2712, 0.5929], ["O", "8f", 0.2036, 0.3827, 0.9205], ["O", "8f", 0.2195, 0.0662, 0.5775]], "relaxed_in": "r²SCAN+rVV10", "starting_structure": "a measured one from the Crystallography Open Database"}, "values": {"electron_frohlich_coupling": 3.07, "electron_polaron_binding_meV": 189, "electron_polaron_mass_m_e": 1.1, "hole_frohlich_coupling": null, "hole_polaron_binding_meV": null, "hole_polaron_mass_m_e": null, "mean_longitudinal_polar_phonon_meV": 59}, "ground_state": {"method": "r²SCAN+rVV10", "program": "dft", "energy_above_hull_meV_per_atom": 2, "magnetic_order": "none"}, "notes_on_the_results": {"notes": ["ε∞ is 2.41 and ε₀ is 6.53, and 1/ε∞ − 1/ε₀, as a mean over directions, is 0.254. The longitudinal polar modes that screen most lie between 23 and 149 meV. One mean stands for them only roughly.", "Electrons, at Γ: the conductivity mass is 0.55, and α uses ⟨√m⟩² = 0.54. Summed over the polar modes, α is 3.07, and with a mean phonon of 59 meV the length √(ħ/2mω) is 10.9 Å. The polaron is bound by 189 meV, and its mass is 1.1.", "Holes, at a point near k = (0, 0.5, 0): the conductivity mass is 12, and α uses ⟨√m⟩² = 13. Summed over the polar modes, α is 15.31, and with a mean phonon of 59 meV the length √(ħ/2mω) is 2.2 Å. The polaron is bound by 1640 meV, and its mass is 17000. With the band's anisotropy, the coupling adds to the polaron's mass, to first order, as α = 21.06 would in a round band. By direction and band, the masses run from about 3.5 to 44 or more, so one mass stands for them only roughly. The polaron's binding and mass are unsure, since so strongly coupled a carrier may well trap itself and hop, which a large polaron's model doesn't describe. Many carriers would lie further from the edge than the band was followed, so the conductivity mass and the polaron's mass are rough. None of these numbers for the holes counts as a value, since in some directions their band turns back short of the energy at which its mass is fitted, so that the fitted masses jump from one direction to the next, and since in r²SCAN+rVV10 another valley at a point near k = (0.49, 0, −0.51), or a flat stretch of the band, lies within 0.05 eV of their edge, and the model leaves that out.", "Each band within 0.12 eV of an edge is calculated out to 0.4 Å⁻¹ from it, and interpolated smoothly between the calculated directions. The conductivity mass is from the carriers' mean squared speed in those bands, by Boltzmann's weights. Their kT is set to two fifths of the phonons' energy, so that a parabolic band's current would be carried at that energy.", "For the coupling and the range of masses, a band is taken as a parabola in each direction, which understates α and the polaron's mass where it flattens further out. Where it doesn't reach the phonons' energy, the parabola is fitted where it comes nearest to that, and is rough. In the coupling, a split-off band counts by its Boltzmann factor at 300 K, or is left out if it's over 0.04 eV away and flat in some direction. A polaron's mass is the conductivity mass times the factor that Feynman's whole solution gives for the ellipsoid that best fits its band.", "The remaining notes are on the crystal's structure and ground state.", "Learned potentials relaxed some other structures of this formula and put them higher, and DFT didn't calculate them, so one may still be lower."]}, "run_times": {"this_property": ["r²SCAN+rVV10 finite-difference Γ-point phonons with their ground state (24 atoms, 40 k-points): 92 s on 16 vCPUs (AMD EPYC).", "r²SCAN DFPT permittivity and Born charges with their ground state (24 atoms, 40 k-points, further k-points of its own for the field's response): 13 s on 16 vCPUs (AMD EPYC).", "r²SCAN+rVV10 single point with band energies, 5 runs (24 atoms, 40 k-points): from 5 s (bands at 10 k-points) to 19 s (bands at 196 k-points) on 16 vCPUs (AMD EPYC), summing to 55 s.", "Together these used 43 vCPU-minutes."]}}